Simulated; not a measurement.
{"formula": "Mg3Sn2O7", "space_group": "Cmc2_1", "property": "infrared spectrum", "method": {"name": "r²SCAN, from the harmonic vibrations at Γ and the Born charges", "program": "dft", "known_error": "In our tests of r²SCAN on 200 measured infrared and Raman lines of 41 crystals, half of the frequencies were within 1.6% and nine in ten within 7%, soft ones worst, but no intensity was compared with a measurement."}, "notes": ["By symmetry, the optical modes are 17A2, seen in Raman spectra alone; and 18A1 + 16B1 + 18B2, seen in both Raman and infrared spectra.", "Only a few kinds of bond are examined in naming a mode's motion, so it may also stretch others.", "The lines are at their harmonic, transverse frequencies, and a negative one is imaginary. Stability away from Γ wasn't calculated. Intensities are areas, averaged over directions and for a mole of the formula as it's written. A relative one has the largest as 100, and is null where symmetry forbids the line. Brackets give the direction of the field that is absorbed. Only the main shares of the kinetic energy are given.", "The values leave out spin–orbit coupling.", "The remaining notes are on the crystal's structure and ground state.", "The gap in r²SCAN is typically 20 to 30% too narrow, by our tests."], "caution": "Some of these results are doubtful; see the notes after them.", "values": {"infrared_active_lines": 52, "strongest_line_cm-1": null, "as_calculated_for_the_unstable_structure": {"strongest_line_cm-1": 451, "its_intensity_km_per_mol": 1141, "total_intensity_km_per_mol": 8054, "highest_polar_longitudinal_frequency_cm-1": 742, "lines": [{"frequency_cm-1": -88, "symmetry": "B1 (∥ a)", "relative_intensity": 37, "raman_active": true, "kinetic_energy": "O 67%, Mg 19%"}, {"frequency_cm-1": 88, "symmetry": "A1 (∥ c)", "relative_intensity": 15, "raman_active": true, "kinetic_energy": "O 40%, Sn 31%, Mg 29%"}, {"frequency_cm-1": 93, "symmetry": "A2", "relative_intensity": null, "raman_active": true, "kinetic_energy": "O 53%, Sn 46%"}, {"frequency_cm-1": 127, "symmetry": "A2", "relative_intensity": null, "raman_active": true, "kinetic_energy": "O 45%, Mg 34%, Sn 21%"}, {"frequency_cm-1": 135, "symmetry": "B1 (∥ a)", "relative_intensity": 7, "raman_active": true, "kinetic_energy": "Sn 67%, O 18%, Mg 15%"}, {"frequency_cm-1": 162, "symmetry": "A1 (∥ c)", "relative_intensity": 0, "raman_active": true, "kinetic_energy": "O 50%, Mg 44%"}, {"frequency_cm-1": 163, "symmetry": "A2", "relative_intensity": null, "raman_active": true, "kinetic_energy": "Sn 70%, Mg 17%"}, {"frequency_cm-1": 164, "symmetry": "B2 (∥ b)", "relative_intensity": 27, "raman_active": true, "kinetic_energy": "O 61%, Mg 28%"}, {"frequency_cm-1": 165, "symmetry": "A2", "relative_intensity": null, "raman_active": true, "kinetic_energy": "O 50%, Sn 34%, Mg 15%"}, {"frequency_cm-1": 184, "symmetry": "A1 (∥ c)", "relative_intensity": 2, "raman_active": true, "kinetic_energy": "Sn 69%, O 22%"}, {"frequency_cm-1": 184, "symmetry": "B2 (∥ b)", "relative_intensity": 0, "raman_active": true, "kinetic_energy": "Sn 59%, O 21%, Mg 20%"}, {"frequency_cm-1": 193, "symmetry": "B2 (∥ b)", "relative_intensity": 6, "raman_active": true, "kinetic_energy": "Sn 60%, Mg 20%, O 20%"}, {"frequency_cm-1": 199, "symmetry": "B1 (∥ a)", "relative_intensity": 16, "raman_active": true, "kinetic_energy": "O 53%, Sn 29%, Mg 18%"}, {"frequency_cm-1": 205, "symmetry": "A2", "relative_intensity": null, "raman_active": true, "kinetic_energy": "Sn 57%, Mg 29%"}, {"frequency_cm-1": 212, "symmetry": "B2 (∥ b)", "relative_intensity": 6, "raman_active": true, "kinetic_energy": "Mg 50%, O 33%, Sn 17%"}, {"frequency_cm-1": 217, "symmetry": "A1 (∥ c)", "relative_intensity": 0, "raman_active": true, "kinetic_energy": "O 42%, Mg 40%, Sn 18%"}, {"frequency_cm-1": 231, "symmetry": "A1 (∥ c)", "relative_intensity": 0, "raman_active": true, "kinetic_energy": "Mg 42%, O 34%, Sn 24%"}, {"frequency_cm-1": 234, "symmetry": "B1 (∥ a)", "relative_intensity": 2, "raman_active": true, "kinetic_energy": "Sn 55%, O 37%"}, {"frequency_cm-1": 250, "symmetry": "B2 (∥ b)", "relative_intensity": 0, "raman_active": true, "kinetic_energy": "Mg 49%, O 33%, Sn 19%"}, {"frequency_cm-1": 259, "symmetry": "A2", "relative_intensity": null, "raman_active": true, "kinetic_energy": "Mg 77%"}, {"frequency_cm-1": 274, "symmetry": "B1 (∥ a)", "relative_intensity": 0, "raman_active": true, "kinetic_energy": "Mg 51%, O 34%, Sn 15%"}, {"frequency_cm-1": 280, "symmetry": "B1 (∥ a)", "relative_intensity": 0, "raman_active": true, "kinetic_energy": "Mg 65%, O 33%"}, {"frequency_cm-1": 282, "symmetry": "A1 (∥ c)", "relative_intensity": 6, "raman_active": true, "kinetic_energy": "O 39%, Mg 35%, Sn 26%"}, {"frequency_cm-1": 283, "symmetry": "B2 (∥ b)", "relative_intensity": 4, "raman_active": true, "kinetic_energy": "Mg 45%, Sn 34%, O 21%"}, {"frequency_cm-1": 309, "symmetry": "A1 (∥ c)", "relative_intensity": 4, "raman_active": true, "kinetic_energy": "Mg 63%, O 30%"}, {"frequency_cm-1": 316, "symmetry": "A2", "relative_intensity": null, "raman_active": true, "kinetic_energy": "Mg 66%, O 19%, Sn 15%"}, {"frequency_cm-1": 321, "symmetry": "B1 (∥ a)", "relative_intensity": 1, "raman_active": true, "kinetic_energy": "Mg 53%, O 28%, Sn 19%"}, {"frequency_cm-1": 322, "symmetry": "B2 (∥ b)", "relative_intensity": 12, "raman_active": true, "kinetic_energy": "Mg 51%, O 44%"}, {"frequency_cm-1": 336, "symmetry": "A2", "relative_intensity": null, "raman_active": true, "kinetic_energy": "Mg 65%, Sn 22%"}, {"frequency_cm-1": 338, "symmetry": "A1 (∥ c)", "relative_intensity": 3, "raman_active": true, "kinetic_energy": "O 51%, Mg 35%"}, {"frequency_cm-1": 346, "symmetry": "B2 (∥ b)", "relative_intensity": 3, "raman_active": true, "kinetic_energy": "Mg 72%, O 25%", "motion": "stretches Mg–O"}, {"frequency_cm-1": 350, "symmetry": "A1 (∥ c)", "relative_intensity": 47, "raman_active": true, "kinetic_energy": "O 69%, Mg 25%", "motion": "stretches Mg–O"}, {"frequency_cm-1": 359, "symmetry": "B1 (∥ a)", "relative_intensity": 4, "raman_active": true, "kinetic_energy": "O 53%, Mg 33%", "motion": "stretches Mg–O"}, {"frequency_cm-1": 367, "symmetry": "A2", "relative_intensity": null, "raman_active": true, "kinetic_energy": "Mg 50%, O 41%"}, {"frequency_cm-1": 385, "symmetry": "B2 (∥ b)", "relative_intensity": 6, "raman_active": true, "kinetic_energy": "Mg 53%, O 36%", "motion": "stretches Mg–O"}, {"frequency_cm-1": 388, "symmetry": "A1 (∥ c)", "relative_intensity": 1, "raman_active": true, "kinetic_energy": "Mg 58%, O 21%, Sn 20%"}, {"frequency_cm-1": 405, "symmetry": "A1 (∥ c)", "relative_intensity": 73, "raman_active": true, "kinetic_energy": "Mg 52%, O 46%", "motion": "stretches Mg–O"}, {"frequency_cm-1": 412, "symmetry": "B2 (∥ b)", "relative_intensity": 5, "raman_active": true, "kinetic_energy": "O 85%"}, {"frequency_cm-1": 420, "symmetry": "B1 (∥ a)", "relative_intensity": 2, "raman_active": true, "kinetic_energy": "Mg 63%, O 29%", "motion": "stretches Mg–O"}, {"frequency_cm-1": 434, "symmetry": "A2", "relative_intensity": null, "raman_active": true, "kinetic_energy": "O 89%", "motion": "stretches Mg–O"}, {"frequency_cm-1": 435, "symmetry": "B1 (∥ a)", "relative_intensity": 43, "raman_active": true, "kinetic_energy": "O 83%", "motion": "stretches Mg–O and Sn–O"}, {"frequency_cm-1": 451, "symmetry": "B2 (∥ b)", "relative_intensity": 100, "raman_active": true, "kinetic_energy": "O 52%, Mg 41%", "motion": "stretches Mg–O"}, {"frequency_cm-1": 453, "symmetry": "A2", "relative_intensity": null, "raman_active": true, "kinetic_energy": "O 80%", "motion": "stretches Mg–O and Sn–O"}, {"frequency_cm-1": 459, "symmetry": "A1 (∥ c)", "relative_intensity": 13, "raman_active": true, "kinetic_energy": "O 86%", "motion": "stretches Mg–O"}, {"frequency_cm-1": 460, "symmetry": "A1 (∥ c)", "relative_intensity": 2, "raman_active": true, "kinetic_energy": "O 85%", "motion": "stretches Mg–O"}, {"frequency_cm-1": 465, "symmetry": "A1 (∥ c)", "relative_intensity": 0, "raman_active": true, "kinetic_energy": "O 87%", "motion": "stretches Mg–O"}, {"frequency_cm-1": 469, "symmetry": "B1 (∥ a)", "relative_intensity": 56, "raman_active": true, "kinetic_energy": "O 81%, Mg 17%", "motion": "stretches Mg–O"}, {"frequency_cm-1": 476, "symmetry": "B2 (∥ b)", "relative_intensity": 32, "raman_active": true, "kinetic_energy": "O 87%", "motion": "stretches Mg–O"}, {"frequency_cm-1": 487, "symmetry": "B2 (∥ b)", "relative_intensity": 3, "raman_active": true, "kinetic_energy": "O 86%", "motion": "stretches Mg–O"}, {"frequency_cm-1": 497, "symmetry": "A2", "relative_intensity": null, "raman_active": true, "kinetic_energy": "O 94%", "motion": "stretches Sn–O"}, {"frequency_cm-1": 511, "symmetry": "B1 (∥ a)", "relative_intensity": 17, "raman_active": true, "kinetic_energy": "O 95%", "motion": "stretches Sn–O"}, {"frequency_cm-1": 515, "symmetry": "B2 (∥ b)", "relative_intensity": 3, "raman_active": true, "kinetic_energy": "O 88%", "motion": "stretches Mg–O"}, {"frequency_cm-1": 516, "symmetry": "A2", "relative_intensity": null, "raman_active": true, "kinetic_energy": "O 91%", "motion": "stretches Mg–O"}, {"frequency_cm-1": 523, "symmetry": "B1 (∥ a)", "relative_intensity": 1, "raman_active": true, "kinetic_energy": "O 87%", "motion": "stretches Mg–O and Sn–O"}, {"frequency_cm-1": 534, "symmetry": "A1 (∥ c)", "relative_intensity": 0, "raman_active": true, "kinetic_energy": "O 99%", "motion": "stretches Sn–O"}, {"frequency_cm-1": 537, "symmetry": "A2", "relative_intensity": null, "raman_active": true, "kinetic_energy": "O 97%", "motion": "stretches Mg–O and Sn–O"}, {"frequency_cm-1": 561, "symmetry": "B2 (∥ b)", "relative_intensity": 5, "raman_active": true, "kinetic_energy": "O 95%", "motion": "stretches Mg–O"}, {"frequency_cm-1": 568, "symmetry": "A2", "relative_intensity": null, "raman_active": true, "kinetic_energy": "O 91%", "motion": "stretches Sn–O"}, {"frequency_cm-1": 575, "symmetry": "A1 (∥ c)", "relative_intensity": 22, "raman_active": true, "kinetic_energy": "O 86%", "motion": "stretches Mg–O"}, {"frequency_cm-1": 577, "symmetry": "B2 (∥ b)", "relative_intensity": 1, "raman_active": true, "kinetic_energy": "O 93%", "motion": "stretches Sn–O"}, {"frequency_cm-1": 590, "symmetry": "B1 (∥ a)", "relative_intensity": 30, "raman_active": true, "kinetic_energy": "O 96%", "motion": "stretches Sn–O"}, {"frequency_cm-1": 619, "symmetry": "A1 (∥ c)", "relative_intensity": 50, "raman_active": true, "kinetic_energy": "O 95%", "motion": "stretches Sn–O"}, {"frequency_cm-1": 620, "symmetry": "B1 (∥ a)", "relative_intensity": 6, "raman_active": true, "kinetic_energy": "O 94%", "motion": "stretches Sn–O"}, {"frequency_cm-1": 639, "symmetry": "A2", "relative_intensity": null, "raman_active": true, "kinetic_energy": "O 96%", "motion": "stretches Sn–O"}, {"frequency_cm-1": 646, "symmetry": "A1 (∥ c)", "relative_intensity": 0, "raman_active": true, "kinetic_energy": "O 90%", "motion": "stretches Sn–O"}, {"frequency_cm-1": 656, "symmetry": "B2 (∥ b)", "relative_intensity": 23, "raman_active": true, "kinetic_energy": "O 95%", "motion": "stretches Sn–O"}, {"frequency_cm-1": 688, "symmetry": "B1 (∥ a)", "relative_intensity": 4, "raman_active": true, "kinetic_energy": "O 84%, Mg 16%", "motion": "stretches Sn–O and Mg–O"}, {"frequency_cm-1": 707, "symmetry": "B2 (∥ b)", "relative_intensity": 3, "raman_active": true, "kinetic_energy": "O 99%", "motion": "stretches Sn–O"}, {"frequency_cm-1": 709, "symmetry": "A2", "relative_intensity": null, "raman_active": true, "kinetic_energy": "O 99%", "motion": "stretches Sn–O"}]}}, "structure": {"cell": {"a": 18.393, "b": 5.312, "c": 5.421}, "sites": [["Mg", "4a", 0, 0.2394, 0], ["Mg", "8b", 0.2002, 0.2651, 0.0958], ["Sn", "8b", 0.1054, 0.2523, 0.5374], ["O", "4a", 0, 0.1225, 0.625], ["O", "8b", 0.077, 0.411, 0.2026], ["O", "8b", 0.1371, 0.0691, 0.8491], ["O", "8b", 0.2075, 0.3806, 0.4626]], "relaxed_in": "r²SCAN", "starting_structure": "a calculated one from the Alexandria database"}, "ground_state": {"method": "r²SCAN", "program": "dft", "energy_above_hull_meV_per_atom": 70, "magnetic_order": "none"}, "notes_on_the_results": {"notes": ["No line or strength counts as a value, since the structure is unstable.", "The Born charges, as means over directions and each element's atoms, are 2.12 for Mg, 4.02 for Sn and −2.05 for O. A line's dipole needn't follow from the mean Born charges, since their principal values run from −2.77 to −1.62 for O.", "An imaginary frequency means that in r²SCAN the crystal would distort along that vibration. Moving the atoms along the vibration at 88i cm⁻¹ would lower the space group to Cc."]}, "run_times": {"this_property": ["r²SCAN DFPT Γ-point phonons, permittivity and Born charges with their ground state (24 atoms, 36 k-points, further k-points of its own for the field's response): 57 s on 16 vCPUs (AMD EPYC)."]}}